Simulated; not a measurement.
{"formula": "Ti3Ta3N", "space_group": "Fd-3m", "property": "electric field gradients and quadrupole couplings", "method": {"name": "r²SCAN", "program": "dft", "known_error": "In our tests on 74 crystals, 83 quadrupole couplings of various elements lay typically 10% from the measured ones, and within 25% four times in five, though small ones can be far off."}, "notes": ["The gradients are for atoms at rest. Vzz is the tensor's principal value of largest size. A coupling is the size of eQVzz/h, for the isotope's tabulated quadrupole moment Q (Stone, IAEA, INDC(NDS)-0833, 2021). A site's number counts its element's sites in the structure's order.", "Spin–orbit coupling is left out, which can move the gradients at and beside Ta. In our tests it moved some heavy elements' by next to nothing, and Bi's in Bi₂Se₃ by over half."], "caution": "Some of these results are doubtful; see the notes after them.", "values": {"sites": {"Ti": {"Vzz_1e21_V_per_m2": -1.27, "asymmetry": 0.2, "isotope": "49Ti", "quadrupole_coupling_size_MHz": 7.56, "highest_NQR_line_MHz": 1.61}, "Ta1": {"Vzz_1e21_V_per_m2": 30.5, "asymmetry": 0.0, "isotope": "181Ta", "quadrupole_coupling_size_MHz": 2341, "highest_NQR_line_MHz": 502}, "Ta2": {"Vzz_1e21_V_per_m2": -4.05, "asymmetry": 0.0, "isotope": "181Ta", "quadrupole_coupling_size_MHz": 310, "highest_NQR_line_MHz": 66.5}, "N": {"Vzz_1e21_V_per_m2": 0.32, "asymmetry": 0.0, "Vzz_axis": "along ⟨111⟩", "isotope": "14N", "quadrupole_coupling_size_MHz": 0.16, "highest_NQR_line_MHz": 0.12}}}, "structure": {"origin_choice": 2, "cell": {"a": 12.057}, "sites": [["Ti", "48f", 0.4455, 0.125, 0.125], ["Ta", "16c", 0, 0, 0], ["Ta", "32e", 0.2135, 0.2135, 0.2135], ["N", "16d", 0.5, 0.5, 0.5]], "relaxed_in": "r²SCAN", "starting_structure": "a guess, made by putting other elements into a known structure and scaling its cell"}, "ground_state": {"method": "r²SCAN", "program": "dft", "energy_above_hull_meV_per_atom": 321, "magnetic_order": "none"}, "notes_on_the_results": {"notes": ["At N, a coarser mesh of k-points changes the gradient by 7%.", "Among the atoms of N, Vzz lies along 4 different directions.", "By Löwdin's projections, N's p orbital along the axis of Vzz holds 1.41 electrons, and the two across it 1.42 each on average. These counts move charge from anions to cations, so they compare only between sites with like neighbours, and to about 0.03 electron. In our tests an imbalance of under 0.2 electron followed the gradient poorly.", "At Ti, Ta1 and Ta2, a coarser mesh of k-points may change the gradient by up to a quarter, or by 0.04 × 10²¹ V/m² where it is small."]}, "run_times": {"this_property": ["r²SCAN single point with electric field gradients (28 atoms, 6×6×6 k-mesh): 11 s on 16 vCPUs (AMD EPYC).", "r²SCAN single point with electric field gradients (28 atoms, 5×5×5 k-mesh): 20 s on 4 vCPUs (AMD EPYC).", "r²SCAN single point (28 atoms, 6×6×6 k-mesh): 16 s on 16 vCPUs (AMD EPYC).", "Together these used 8.5 vCPU-minutes."]}}